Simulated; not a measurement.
{"formula": "MgFe2O4", "space_group": "P4_122", "property": "relaxed structure and formation energy", "method": {"name": "r²SCAN+U (U = 2.5 eV on Fe)", "program": "dft", "known_error": "On oxides and halides with a U in our tests, it missed measured formation enthalpies by 0.03 eV per atom and volumes by 1% on average. Its competing phases and elements may have used any of our builds. Put on one zero, their energies agreed within 0.13 meV per atom in nine of ten, but about one magnetic run in fifty ended in another state."}, "notes": ["A learned potential took the relaxation's first steps, and DFT finished it. No distortion of lower symmetry was looked for, except any that an order of spins or orbitals brings, so the crystal may be unstable against one.", "The hull is built from a list of measured and predicted phases of these elements, in the same method. Most of those were relaxed by a learned potential and then loosely by DFT, which in a few left the potential's cell as it was.", "The energies of the metals with a U, and of O₂, F₂ and Cl₂, each have a shift that is fitted to measured formation enthalpies.", "A label such as Fe1 counts that element's sites, in the structure's order.", "The formation energy is relative to hcp Mg, Fe's fitted energy and O₂'s fitted energy.", "In our tests on oxides, the gap in r²SCAN with a U missed measured ones by 0.5 eV on average, and was about as often too wide as too narrow.", "r²SCAN+U can choose the wrong magnetic order, or give one to a crystal that really has none."], "structure": {"cell": {"a": 5.926, "c": 8.375}, "sites": [["Mg", "4a", 0, 0.2476, 0], ["Fe", "4b", 0.5, 0.2443, 0], ["Fe", "4c", 0.2502, 0.2502, 0.375], ["O", "8d", 0.0137, 0.2563, 0.7525], ["O", "8d", 0.2556, 0.4891, 0.9913]], "relaxed_in": "r²SCAN+U (U = 2.5 eV on Fe)", "before_relaxation": {"source": "a calculated one from the Open Quantum Materials Database", "space_group": "P4_122", "cell": {"a": 5.932, "c": 8.389}, "sites": [["Mg", "4a", 0, 0.2451, 0], ["Fe", "4b", 0.5, 0.2428, 0], ["Fe", "4c", 0.2516, 0.2516, 0.375], ["O", "8d", 0.0112, 0.254, 0.7536], ["O", "8d", 0.2533, 0.4845, 0.9914]]}}, "values": {"formation_energy_eV_per_atom": -2.111, "energy_above_hull_meV_per_atom": 0, "band_gap_eV": 2.42, "gap_is_direct": false, "least_direct_gap_eV": 2.66, "density_g_per_cm3": 4.52, "volume_Å3_per_atom": 10.51, "magnetic_order": "ferrimagnetic", "kind_of_order_is_decided_in_this_method": true, "net_moment_μB_per_formula_unit": 0.0, "dimensions_of_bonding": 3, "is_polar": false, "nearest_neighbours_Å": {"Fe–O": 1.89, "Mg–O": 2.06}, "neighbours": {"Mg": "6 O (2 at 2.06, 2 at 2.08 and 2 at 2.09 Å) [MgO₆ octahedron, angles 85 to 95°]", "Fe1": "6 O (2 at 1.99, 2 at 2.02 and 2 at 2.05 Å) [FeO₆ octahedron, angles 85 to 93°]", "Fe2": "4 O (2 at 1.89 and 2 at 1.91 Å) [FeO₄ tetrahedron]", "O1": "2 Fe at 1.89 and 1.99 Å and 2 Mg at 2.06 and 2.08 Å", "O2": "3 Fe (1 at 1.91, 1 at 2.02 and 1 at 2.05 Å) and 1 Mg at 2.09 Å"}, "shortest_distances_of_other_pairs_Å": {"Mg–Mg": 2.95, "Mg–Fe": 2.95, "Fe–Fe": 3.0}, "lowest_mixture_of_other_formulas": [{"formula": "Fe2O3", "space_group": "R-3c", "share_of_atoms": 0.714, "formation_energy_eV_per_atom": -1.703, "structure_is_from": "the Materials Project"}, {"formula": "MgO", "space_group": "Fm-3m", "share_of_atoms": 0.286, "formation_energy_eV_per_atom": -3.047, "structure_is_from": "the Materials Project"}], "energy_above_that_mixture_meV_per_atom": -24}, "measured": ["Measured on MgFe2O4 (spinel, Fd-3m): density 4.52 g/cm³ (X-ray density).", "Measured on MgFe2O4 (Fd-3m): formation enthalpy -341.4 kcal/mol (298 K).", "Measured on MgFe2O4 (Fd-3m): formation enthalpy -349.9 kcal/mol, or -2.168 eV/atom (298 K).", "Measured on MgFe2O4 (α, cubic, Fd-3m): formation enthalpy -1428 kJ/mol.", "Measured on MgFe2O4 (spinel, Fd-3m): saturation moment per atom 0.157 μB (0 K).", "Measured on MgFe2O4 (spinel, Fd-3m): saturation moment per atom 0.157 μB (extrapolated to 0 K).", "Measured: volume 9.98 Å³/atom (diffraction)."], "notes_on_the_results": {"notes": ["Through its 6 O, Mg shares edges with 2 Mg and 4 Fe, and corners with 6 Fe. Through its 6 O, Fe1 shares edges with 4 Mg and 2 Fe, and corners with 6 Fe (Fe–O–Fe 124 to 125°). Through its 4 O, Fe2 shares corners with 6 Mg and 6 Fe (Fe–O–Fe 124 to 125°).", "Another structure of this formula, one from the Materials Project in space group Imma, lies 4 meV per atom above the crystal, which counts as a tie, and has nearly the same volume.", "The relaxed crystal is itself among the listed phases, one from the Materials Project, and the Materials Project or the COD lists a sample in its space group.", "Occupations of the d shells' natural orbitals, out of 1 for each spin, with U = 2.5 eV on Fe: Fe1, majority 1.00 × 3, 0.99 × 2 and minority 0.28, 0.27, 0.09 × 3; Fe2, majority 1.00 × 2, 0.99 × 3 and minority 0.21 × 2, 0.20, 0.12 × 2.", "The band gap runs from the top of the valence bands at a point near k = (0, 0, 0.07) in the spin of the positive moments to the bottom of the conduction bands at Γ in the other. At their nearest, the two edges' k-points lie 0.05 Å⁻¹ apart. The least direct gap within one spin lies at Γ. Here k is in the reciprocal axes of the conventional cell."]}, "run_times": {"relaxation_and_ground_state": ["The learned potential PET-OMat, first guess at the structure, which DFT may not use (28 atoms): 9 s on 4 vCPUs (AMD EPYC).", "r²SCAN+U single point, 8 runs (28 atoms): from 20 s (36 k-points, light settings) to 76 s (36 k-points, spin-polarised) on 4 vCPUs (Intel Xeon), summing to 5.5 min.", "r²SCAN+U single point, 29 runs (spin-polarised): from 6 s (56 atoms, 16 k-points, light settings) to 37 s (28 atoms, 150 k-points) on 16 vCPUs, summing to 8.4 min.", "r²SCAN+U relaxation, 2 runs (28 atoms, 36 k-points, spin-polarised): 21 s (5 steps) and 26 s (6 steps) on 16 vCPUs (Intel Xeon).", "r²SCAN+U single point with band energies, 3 runs (28 atoms, 150 k-points, spin-polarised): from 13 s (bands at 9 k-points) to 65 s (bands at 65 k-points) on 16 vCPUs, summing to 2.0 min.", "Together these used 3.4 vCPU-hours."]}}